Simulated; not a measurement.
{"formula": "SnF2", "space_group": "C2/c", "property": "surface energy and band edges", "of": {"face": "(1 1 0)", "termination": "F, with Sn at 0.45 Å beneath it as cut"}, "method": {"name": "r²SCAN on a slab", "program": "dft"}, "notes": ["The cut parts a slightly buckled plane of atoms, and a face that ends in the whole plane can have very different values.", "The slab is bare and stoichiometric. A learned potential (PET-OMat) chose its cut and starting positions, from which r²SCAN relaxed it.", "The values leave out spin–orbit coupling.", "The remaining notes are on the crystal's structure and ground state.", "The gap of a halide in r²SCAN is typically 25 to 35% too narrow, by our tests."], "caution": "Some of these results are doubtful; see the notes after them.", "structure": {"cell": {"a": 13.313, "b": 4.889, "c": 13.771, "beta": 109.55}, "sites": [["Sn", "8f", 0.1178, 0.0292, 0.1859], ["Sn", "8f", 0.1273, 0.489, 0.9415], ["F", "8f", 0.0278, 0.3172, 0.5814], ["F", "8f", 0.1144, 0.2147, 0.8196], ["F", "8f", 0.1784, 0.1588, 0.0424], ["F", "8f", 0.2376, 0.2447, 0.6932]], "relaxed_in": "r²SCAN", "starting_structure": "a measured one from the Crystallography Open Database", "slab": {"atoms": 72, "thickness_A": 13.7, "surface_cell": {"a": 7.09, "b": 13.36, "gamma": 101.9}}}, "values": {"surface_energy_J_per_m2": null, "ionisation_energy_eV": null, "electron_affinity_eV": null}, "ground_state": {"method": "r²SCAN", "program": "dft", "energy_above_hull_meV_per_atom": 0, "magnetic_order": "none"}, "notes_on_the_results": {"notes": ["More than 3.5 Å below the face, neighbouring atoms move 0.9 Å against each other as the slab relaxes, so it may no longer be a piece of this crystal. So its figures are unreliable, and none is given as a value.", "The cut breaks 8.6 Sn–F (2.09 to 2.36 Å) bonds per nm², besides 2.2 Sn–F (2.84 Å) contacts, for the two new faces together."], "on_the_method": {"known_error": "None applies, since it gives no value."}}, "run_times": {"this_property": ["The learned potential PET-OMat, first guess at the structure, which DFT may not use (24 atoms): 15 s on 4 vCPUs (AMD EPYC).", "The learned potential PET-OMat, screening and relaxations of candidate slabs, 3 runs (at most 128 atoms): from 1.7 min (1 face) to 9.3 min (15 faces) on 16 vCPUs, summing to 14 min.", "r²SCAN relaxation in a fixed cell, 8 runs (cell with vacuum): from 18 s (24 atoms, 12 k-points, 10 steps) to 3.1 min (120 atoms, 6 k-points, 7 steps) on 16 vCPUs, summing to 9.7 min.", "r²SCAN single point, 9 runs (cell with vacuum): from 6 s (24 atoms, 15 k-points) to 54 s (120 atoms, 6 k-points) on 16 vCPUs, summing to 4.6 min.", "r²SCAN single point, 5 runs: from 16 s (24 atoms, 30 k-points) to 26 s (48 atoms, 3 k-points, cell with vacuum) on 4 vCPUs (AMD EPYC), summing to 1.7 min.", "r²SCAN single point with band energies, 3 runs (cell with vacuum): from 66 s (72 atoms, 10 k-points, bands at 18 k-points) to 2.6 min (120 atoms, 6 k-points, bands at 17 k-points) on 16 vCPUs (AMD EPYC), summing to 4.8 min.", "r²SCAN single point with band energies, 2 runs (24 atoms, bands at 1 k-point): 9 s (16 k-points) and 12 s (25 k-points) on 4 vCPUs (AMD EPYC).", "HSE06 single point, 4 runs: from 14 s (24 atoms, 16 k-points) to 78 s (72 atoms, 2 k-points, cell with vacuum) on 16 vCPUs (AMD EPYC), summing to 3.5 min.", "Together these used 10 vCPU-hours.", "These runs were for 5 cuts of its faces together."]}}